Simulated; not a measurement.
{"formula": "Sr2Zn2O2TeSe", "space_group": "P3m1", "property": "Seebeck coefficient against doping and temperature", "of": {"carriers": "holes"}, "method": {"name": "Boltzmann equation at a constant relaxation time, on HSE06's bands with spin–orbit coupling, as our own script fitted them to its levels and r²SCAN's", "program": "The DFT code and BoltzTraP2 26.3.1", "known_error": "In our only tests with gaps over 1 eV in r²SCAN, on three oxides and TiCoSb, whose gaps reach 2.2 eV, it fell short of all 14 measured coefficients, typically by a third. Our checks add no k-points between the lines that a note describes, so a value can occasionally be off by several times what they show, above all where many bands cross near an edge, as in a supercell."}, "notes": ["Each mass is that of one parabolic band with as many holes and the same conductivity or Seebeck coefficient.", "While one sign of carrier conducts, the coefficient depends on how the relaxation time changes with energy, and not on its length. The second set of values has scattering in proportion to the density of states, which in doped crystals missed measurements by more, nearly always falling short, and sometimes had the wrong sign.", "The highest power factor is sought among the dopings of 10¹⁷ to 10²¹ per cm³ that give the coefficient the carriers' own sign, and leave the Fermi level within 0.5 eV of the gap.", "Doping only moves the Fermi level in the static crystal's bands, which is crude at 10²¹ per cm³. Phonon drag and polarons are left out, and whether the crystal can be so doped or so heated isn't calculated.", "The remaining notes are on the crystal's structure and ground state.", "The gap of an oxide of Zn, Cd, In or tetravalent Sn in r²SCAN is often half the real one.", "With spin–orbit coupling a gap in r²SCAN is usually too narrow, so it needn't be nearer the real one than the gap without."], "caution": "Some of these results are doubtful; see the notes after them.", "values": {"net_doping_per_cm3": [1e+18, 1e+19, 1e+20, 1e+21], "seebeck_coefficient_microvolt_per_K": {"300 K": [420, 222, 51, null], "600 K": [481, 283, 96, null], "900 K": [520, 322, 132, null]}, "seebeck_coefficient_with_scattering_by_density_of_states_microvolt_per_K": {"300 K": [410, 212, 35, null], "600 K": [463, 264, 71, null], "900 K": [494, 296, 100, null]}, "seebeck_coefficient_by_axis_microvolt_per_K": {"a": {"300 K": [420, 222, 51, null], "600 K": [481, 283, 96, null], "900 K": [520, 322, 132, null]}, "c": {"300 K": [null, null, null, null], "600 K": [null, null, null, null], "900 K": [null, null, null, null]}}, "conductivity_over_relaxation_time_1e18_per_ohm_m_s": {"300 K": [0.084, 0.83, 6.7, null], "600 K": [0.074, 0.73, 6.1, null], "900 K": [0.064, 0.64, 5.5, null]}, "conductivity_over_relaxation_time_by_axis_1e18_per_ohm_m_s": {"a": {"300 K": [0.13, 1.2, 10, null], "600 K": [0.11, 1.1, 9.2, null], "900 K": [0.097, 0.95, 8.3, null]}, "c": {"300 K": [null, null, null, null], "600 K": [null, null, null, null], "900 K": [null, null, null, null]}}, "undoped_seebeck_coefficient_microvolt_per_K": {"900 K": -236}, "undoped_seebeck_coefficient_with_scattering_by_density_of_states_microvolt_per_K": {"900 K": -587}, "undoped_seebeck_coefficient_by_axis_microvolt_per_K": {"a": {"900 K": -184}, "c": {"900 K": -1024}}, "undoped_conductivity_over_relaxation_time_1e18_per_ohm_m_s": {"900 K": 0.00016}, "undoped_conductivity_over_relaxation_time_by_axis_1e18_per_ohm_m_s": {"a": {"900 K": 0.00023}, "c": {"900 K": 3.1e-05}}, "undoped_carriers_of_each_sign_per_cm3": {"900 K": 960000000000000.0}, "fermi_level_below_the_valence_band_top_eV": {"300 K": [-0.07, -0.01, 0.12, null], "600 K": [-0.19, -0.07, 0.11, null], "900 K": [-0.32, -0.14, 0.09, null]}, "conductivity_mass_in_electron_masses": {"300 K": [0.34, 0.34, 0.42, null], "600 K": [0.38, 0.39, 0.46, null], "900 K": [0.44, 0.44, 0.51, null]}, "seebeck_mass_in_electron_masses": {"300 K": [0.57, 0.54, 0.37, null], "600 K": [0.45, 0.44, 0.37, null], "900 K": [0.41, 0.4, 0.37, null]}, "highest_power_factor_over_relaxation_time_1e10_W_per_m_K2_s": {"300 K": 4.4, "600 K": 7.6, "900 K": 10}, "doping_at_that_power_factor_per_cm3": {"300 K": 2e+19, "600 K": 4e+19, "900 K": 6e+19}, "seebeck_coefficient_at_that_power_factor_microvolt_per_K": {"300 K": 174, "600 K": 176, "900 K": 177}, "gap_of_these_bands_eV": 1.63}, "structure": {"cell": {"a": 4.108, "c": 12.067}, "sites": [["Sr", "1a", 0, 0, 0], ["Sr", "1b", "1/3", "2/3", 0.4803], ["Zn", "1c", "2/3", "1/3", 0.2718], ["Zn", "1c", "2/3", "1/3", 0.7916], ["O", "1c", "2/3", "1/3", 0.4283], ["O", "1c", "2/3", "1/3", 0.9483], ["Te", "1a", 0, 0, 0.6977], ["Se", "1b", "1/3", "2/3", 0.198]], "relaxed_in": "r²SCAN", "starting_structure": "a calculated one from the Open Quantum Materials Database"}, "ground_state": {"method": "r²SCAN", "program": "dft", "energy_above_hull_meV_per_atom": 13, "magnetic_order": "none"}, "notes_on_the_results": {"notes": ["The bands are r²SCAN's, corrected by a fit to HSE06's own levels at 37 k-points. Near the edges the fit misses a point that is left out of it by about 1 meV, on average.", "The bands have a gap of 1.63 eV, against a gap of 1.23 eV in r²SCAN with spin–orbit coupling.", "The sums count the calculated bands' states within 1.2 eV of the band edges, with BoltzTraP2's limit on the Fermi function's argument (fd._FD_XMAX) set to 60. For the second set, our script finds the mean squared velocity at each energy in bins of 0.005 meV, on up to eight randomly shifted k-meshes.", "BoltzTraP2 interpolated the bands from 395 k-points that symmetry leaves distinct, and misses further points near the edges by about 1 meV. The crystal's lattice planes lie up to 12.1 Å apart, so each k-point near a band edge was put on a line of 16 across the zone, at right angles to those planes. As a check, the sums were repeated with lines of half as many, and with a Fourier series that is smoother from one line to the next, each time with other random shifts. That changes the given tables of Seebeck coefficients and conductivities by 3% or less, with a coefficient's size taken as at least 86 μV/K and at most 500. Any that it changes by over 5%, or doesn't give, is null, as is an axis's coefficient wherever its conductivity is. So is any mass or power factor that rests on one, or itself changes by over 10%, or whose best doping isn't settled. The values along an axis are null wherever it conducts under 2% as well as the best, since the fit's errors of a few meV can exceed the bands' own dispersion along it.", "The undoped values hang on the gap, and the coefficient above all on the assumption that electrons and holes have the same relaxation time. At 900 K they hold only for a perfect crystal, since a real one's defects can outnumber so few carriers. At 300 and 600 K so few carriers cross the gap that they aren't given.", "A Seebeck coefficient is also null where the Fermi level would lie over 0.5 eV beyond the gap, which wasn't calculated.", "The values without an axis are for grains of all orientations side by side. It can conduct under 5% as well along c as it does at best, so the coefficient there is of little use."]}, "run_times": {"this_property": ["r²SCAN+SOC single point with band energies, 3 runs (8 atoms, 72 k-points): from 11 s (bands at 27 k-points) to 20 s (bands at 43 k-points) on 16 vCPUs, summing to 46 s.", "r²SCAN+SOC single point with band energies, 2 runs (8 atoms, 72 k-points): 31 s (bands at 7 k-points) and 41 s (bands at 12 k-points) on 4 vCPUs (Intel Xeon).", "Gaussian-process model of a hybrid's correction to the bands, 3 runs: 1 s each on 4 vCPUs (AMD EPYC), summing to 3 s.", "HSE06+SOC single point with band energies, 2 runs (8 atoms, 36 k-points, light settings): 2.1 min (bands at 18 k-points) and 3.4 min (bands at 12 k-points) on 16 vCPUs.", "r²SCAN+SOC single point with band energies, 2 runs (8 atoms, 72 k-points): 78 s (bands at 154 k-points) and 82 s (bands at 153 k-points) on 16 vCPUs (Intel Xeon).", "BoltzTraP2, band interpolation and Boltzmann transport, 3 runs (8 atoms, 6 bands): from 13 s (211 irreducible k-points) to 20 s (395 irreducible k-points) on 4 vCPUs (AMD EPYC), summing to 48 s.", "Together these used 2.5 vCPU-hours."]}}